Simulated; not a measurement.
{"formula": "Ni5Pd2Pt2", "space_group": "C2/m", "property": "magnetocrystalline anisotropy and orbital moments", "method": {"name": "r²SCAN with spin–orbit coupling, in the projected form, by second variation, summed by tetrahedra, without the spins' canting", "program": "dft", "known_error": "On 20 ferromagnetic metals in our tests, given their measured structures and orders, it had the measured easy direction for 16 and the anisotropy constant within a factor of two for 10, but another order can reverse its sign. r²SCAN has no unique form for spins that can tilt. On 60 random magnets with small cells, in the DFT code but with smearing, older PAW data and coarser k-meshes, the spin–orbit part in its multicollinear form, which we trust less, differed from the projected form's by a median of 21%, and had the other sign for 6."}, "notes": ["The anisotropy field is 2K/M, the magnetic hardness is √(K/μ₀M²), and the bound on the energy product is for a coercivity as large as that field.", "With so heavy an element, second variation can be a third off a self-consistent result.", "The anisotropy is for 0 K, and includes the dipolar energy. We haven't tested the orbital moments against measurements.", "An element's sites are numbered as they come in the structure.", "The remaining notes are on the crystal's structure and ground state.", "r²SCAN can give a metal moments that are too large, or that the real one lacks, and can choose the wrong order."], "structure": {"cell": {"a": 11.029, "b": 3.752, "c": 5.85, "beta": 108.56}, "sites": [["Ni", "2a", 0, 0, 0], ["Ni", "4i", 0.2187, 0, 0.3163], ["Ni", "4i", 0.3332, 0, 0.0049], ["Pd", "4i", 0.1204, 0, 0.6779], ["Pt", "4i", 0.4374, 0, 0.6784]], "relaxed_in": "r²SCAN", "starting_structure": "a calculated one from the Alexandria database"}, "values": {"anisotropy_constant_MJ_per_m3": 1.97, "anisotropy_energy_meV_per_magnetic_atom": 0.28, "easy_axis": "[1 0 −0.57]", "hard_axis": "b", "direction_is_clear_of_the_k_point_error": true, "anisotropy_field_T": 8.6, "magnetic_hardness_parameter": 2.74, "bound_on_the_energy_product_kJ_per_m3": 65, "spin_magnetisation_T": 0.57, "orbital_moments_μB": {"spins along [1 0 −0.57]": {"Ni1": 0.014, "Ni2": 0.042, "Ni3": 0.073, "Pd": 0.013, "Pt": 0.123}, "spins along [0.30 0 1]": {"Ni1": 0.046, "Ni2": 0.038, "Ni3": 0.067, "Pd": 0.013, "Pt": 0.119}}}, "ground_state": {"method": "r²SCAN", "program": "dft", "energy_above_hull_meV_per_atom": 31, "magnetic_order": "ferromagnetic"}, "notes_on_the_results": {"notes": ["Spin–orbit coupling is added to the collinear state by second variation. In r²SCAN the spin moments within atomic spheres are Ni1 0.93, Ni2 0.96, Ni3 0.99, Pd 0.28, Pt 0.34 μB. The magnetic atoms are taken to be those of Ni1, Ni2 and Ni3.", "The easiest direction is [1 0 −0.57]. Spins along [0.30 0 1] cost 0.282 meV per magnetic atom more, and along b, the hardest, 0.295. The barrier between the first two is K = 1.97 MJ/m³, to within about 0.15 from the k-points and how they are summed.", "In meV per magnetic atom, the energy along [0.30 0 1] less that along [1 0 −0.57] is made of +0.237 from spin–orbit coupling in second variation with smearing, +0.044 from removing the smearing and +0.001 from the dipolar fields between the atoms (without a sample's shape). Half the change in each element's spin–orbit energy is Ni −0.040, Pd −0.143, Pt +0.371. That splits what two elements cause together equally between them, and would add up to the first part if second order were exact.", "Orbital moments are means over a site's atoms, projected on orthogonalised (Löwdin) atomic orbitals, in second variation, and positive where parallel to the atom's spin.", "The dipolar part is summed over the spin density of the run without spin–orbit coupling. It leaves out each atom's field on itself, taking an atom to be all the points that lie nearest to it.", "In its projected form, r²SCAN sees the spin density only along the direction that is being tested, so a tilt of the spins away from that direction has no exchange field. Symmetry lets the spins cant when they lie along some of these directions. The projected form leaves out the energy of that canting, which can exceed the whole anisotropy, and reverse its sign.", "The finest k-mesh has 11,340 points. The directions' energies are summed on it by tetrahedra, which have no smearing but converge more slowly with the k-mesh. The density, the spin and orbital moments and the elements' shares have a Gaussian smearing of 0.1 eV. The PAW data and the cutoff, of 627 eV, are the defaults of the DFT code."]}, "run_times": {"this_property": ["r²SCAN single point (9 atoms, 420 k-points, spin-polarised): 49 s on 8 vCPUs (Intel Xeon).", "NumPy and SciPy, dipolar sum over the spin density: 3 s on 8 vCPUs (Intel Xeon).", "r²SCAN single point with force-theorem magnetic anisotropy, continued from the converged state, 2 runs (9 atoms, 420 k-points, spin-polarised): 4.9 min (3,360-point k-mesh for the non-self-consistent bands) and 13 min (11,340-point k-mesh for the non-self-consistent bands) on 8 vCPUs (Intel Xeon).", "Together these used 2.5 vCPU-hours."]}}